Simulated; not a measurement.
{"formula": "NaCaAcBr6", "space_group": "P-31c", "property": "electric field gradients and quadrupole couplings", "method": {"name": "r²SCAN+rVV10", "program": "dft", "known_error": "In our tests on 74 crystals, 83 quadrupole couplings of various elements lay typically 10% from the measured ones, and within 25% four times in five, though small ones can be far off."}, "notes": ["The gradients are for atoms at rest. Vzz is the tensor's principal value of largest size. A coupling is the size of eQVzz/h, for the isotope's tabulated quadrupole moment Q (Stone, IAEA, INDC(NDS)-0833, 2021).", "We haven't compared a gradient at Ac with measurement, so the known error doesn't cover it.", "The values leave out spin–orbit coupling.", "The remaining notes are on the crystal's structure and ground state.", "The gap of a halide in r²SCAN+rVV10 is typically 25 to 35% too narrow, by our tests."], "structure": {"cell": {"a": 7.502, "c": 12.749}, "sites": [["Na", "2b", 0, 0, 0], ["Ca", "2c", "1/3", "2/3", 0.25], ["Ac", "2d", "2/3", "1/3", 0.25], ["Br", "12i", 0.0161, 0.3485, 0.1226]], "relaxed_in": "r²SCAN+rVV10", "starting_structure": "a calculated one from the Alexandria database"}, "values": {"sites": {"Na": {"Vzz_1e21_V_per_m2": 0.115, "asymmetry": 0.0, "isotope": "23Na", "quadrupole_coupling_size_MHz": 0.29, "highest_NQR_line_MHz": 0.145}, "Ca": {"Vzz_1e21_V_per_m2": 0.22, "asymmetry": 0.0, "isotope": "43Ca", "quadrupole_coupling_size_MHz": 0.213, "highest_NQR_line_MHz": 0.046}, "Ac": {"Vzz_1e21_V_per_m2": 10.2, "asymmetry": 0.0}, "Br": {"Vzz_1e21_V_per_m2": -8.8, "asymmetry": 0.39, "Vzz_axis": "at 82° to its shortest bond (to Ca)", "isotope": "79Br", "quadrupole_coupling_size_MHz": 65.7, "highest_NQR_line_MHz": 33.7}}}, "ground_state": {"method": "r²SCAN+rVV10", "program": "dft", "energy_above_hull_meV_per_atom": 79, "magnetic_order": "none"}, "notes_on_the_results": {"notes": ["By Löwdin's projections, Br's p orbital along the axis of Vzz holds 1.87 electrons, and the two across it 1.80 each on average. These counts move charge from anions to cations, so they compare only between sites with like neighbours, and to about 0.03 electron. In our tests an imbalance of under 0.2 electron followed the gradient poorly."]}, "run_times": {"this_property": ["r²SCAN+rVV10 single point with electric field gradients (18 atoms, 75 k-points): 16 s on 16 vCPUs (Intel Xeon).", "r²SCAN+rVV10 single point (18 atoms, 75 k-points): 19 s on 16 vCPUs (Intel Xeon).", "Together these used 9.3 vCPU-minutes."]}}